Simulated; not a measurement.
{"formula": "Sr2CaAsN", "space_group": "P4/mmm", "property": "effective masses", "method": {"name": "r²SCAN+rVV10 without spin–orbit coupling or phonons, as the bare bands' conductivity masses, averaged over each edge's carriers at 300 K", "program": "The DFT code and BoltzTraP2 26.3.1"}, "notes": ["A carrier's mass is the harmonic mean over directions.", "The distance to the next band is the least at one k-point, among the states within 0.1 eV of the edge.", "Spin–orbit coupling splits a degenerate valence top, and can make the holes' density-of-states mass lighter."], "caution": "Some of these results are doubtful; see the notes after them.", "structure": {"cell": {"a": 5.068, "c": 4.749}, "sites": [["Sr", "2e", 0, 0.5, 0.5], ["Ca", "1a", 0, 0, 0], ["As", "1c", 0.5, 0.5, 0], ["N", "1b", 0, 0, 0.5]], "relaxed_in": "r²SCAN+rVV10", "starting_structure": "a calculated one from the Alexandria database"}, "values": {"electron_mass_mₑ": 0.22, "electron_masses_by_direction_mₑ": {"in the ab plane": 0.17, "along c": 0.5}, "electron_density_of_states_mass_mₑ": 0.22, "effective_density_of_conduction_states_at_300_K_per_cm3": 2.7e+18, "conduction_bottom_at": "Γ", "distance_to_the_next_conduction_band_eV": 0.27, "hole_mass_mₑ": 0.43, "hole_masses_by_direction_mₑ": {"in the ab plane": 0.37, "along c": 0.66}, "hole_density_of_states_mass_mₑ": 0.65, "effective_density_of_valence_states_at_300_K_per_cm3": 1.3e+19, "valence_top_at": "Γ", "distance_to_the_next_valence_band_eV": 0.0}, "ground_state": {"method": "r²SCAN+rVV10", "program": "dft", "energy_above_hull_meV_per_atom": 34, "magnetic_order": "none"}, "notes_on_the_results": {"notes": ["Two bands meet at the valence top, to within 5 meV.", "The gap of these bands, 0.55 eV, is well under HSE06's with spin–orbit coupling, 0.92, so a light band's mass is probably too light.", "The remaining notes are on the crystal's structure and ground state.", "At its size, the gap in r²SCAN+rVV10 is typically 20 to 40% too narrow, by our tests, and can be under half the real one."], "on_the_method": {"known_error": "These bands' gap is far from HSE06's, which our tests don't cover, and a light band's mass can then be off by a factor of two or more."}}, "run_times": {"this_property": ["r²SCAN+rVV10 single point with band energies, 4 runs (5 atoms, 180 k-points): from 8 s (bands at 74 k-points) to 10 s (bands at 54 k-points) on 4 vCPUs (AMD EPYC), summing to 36 s.", "r²SCAN+rVV10 single point with band energies, 2 runs (5 atoms, 180 k-points, bands at 320 k-points): 6 s each on 16 vCPUs (AMD EPYC).", "BoltzTraP2, band interpolation and Boltzmann transport (5 atoms, 5 bands, 249 irreducible k-points): 17 s on 4 vCPUs (AMD EPYC).", "Together these used 6.7 vCPU-minutes."]}}